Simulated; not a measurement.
{"formula": "BaPd2BiSb", "space_group": "P2_1/m", "property": "plasma frequency and Fermi velocity", "method": {"name": "r²SCAN+rVV10", "program": "The DFT code and BoltzTraP2 26.3.1", "known_error": "In our tests on 28 metals, its plasma frequencies missed the measured ones by 13% in the median and were mostly too high, most of all in the magnets Fe and FeSn, at 1.7 and 2.6 times the measured."}, "notes": ["BoltzTraP2 interpolated the bands from 4550 irreducible k-points. The sums over the Fermi surface are at 300 K, without spin–orbit coupling. The plasma frequency is Drude's, unscreened. All electrons are taken to have one mean free path λ, which isn't calculated. Correlations that make electrons heavier are left out."], "values": {"plasma_frequency_eV": 3.91, "rms_fermi_velocity_1e5_m_per_s": 5.36, "resistivity_times_mean_free_path_1e-16_ohm_m2": 18.8, "lowest_plasma_frequency_eV": 1.94, "highest_plasma_frequency_eV": 4.6, "resistivity_times_mean_free_path_along_best_axis_1e-16_ohm_m2": 13.8, "resistivity_times_mean_free_path_along_worst_axis_1e-16_ohm_m2": 64.4}, "structure": {"cell": {"a": 4.81, "b": 4.785, "c": 10.872, "beta": 90.76}, "sites": [["Ba", "2e", 0.2462, 0.25, 0.2386], ["Pd", "2e", 0.2515, 0.25, 0.6379], ["Pd", "2e", 0.7843, 0.25, 0.0008], ["Bi", "2e", 0.749, 0.25, 0.5004], ["Sb", "2e", 0.2708, 0.25, 0.8831]], "relaxed_in": "r²SCAN+rVV10", "starting_structure": "a calculated one, made by putting other elements into a structure from the Materials Project or the Crystallography Open Database and relaxing it with the learned potential PET-OMat"}, "ground_state": {"method": "r²SCAN+rVV10", "program": "dft", "energy_above_hull_meV_per_atom": 0, "magnetic_order": "none"}, "notes_on_the_results": {"notes": ["The plasma frequency is 4.60 eV normal to the bc plane, 4.58 along b and 1.94 along c, with a root mean square of 3.91. On their own k-mesh, these sums have 0.51 states per eV and atom at the Fermi level.", "The resistivity times λ is 13.8 × 10⁻¹⁶ Ω m² along b, 13.9 normal to the bc plane and 64.4 along c, with a harmonic mean of 18.8."]}, "run_times": {"this_property": ["r²SCAN+rVV10 single point with band energies, 13 runs (10 atoms, 168 k-points): from 14 s (bands at 88 k-points) to 45 s (bands at 1,138 k-points) on 16 vCPUs (AMD EPYC), summing to 6.3 min.", "BoltzTraP2, band interpolation and Boltzmann transport, 4 runs (10 atoms): from 3 s (6 bands, 88 irreducible k-points) to 10 s (6 bands, 1,696 irreducible k-points) on 4 vCPUs (AMD EPYC), summing to 21 s.", "BoltzTraP2, band interpolation and Boltzmann transport (10 atoms, 6 bands, 4,550 irreducible k-points): 68 s on 32 vCPUs (AMD EPYC).", "Together these used 2.3 vCPU-hours."]}}